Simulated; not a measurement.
{"formula": "CrRh5Cu2", "space_group": "I4/mmm", "property": "electric field gradients and quadrupole couplings", "method": {"name": "r²SCAN", "program": "dft", "known_error": "In our tests on 74 crystals, none a known magnet or with a U, 83 quadrupole couplings lay typically 10% from the measured ones, but small ones can be far off, and in four salts with nearly degenerate d orbitals Fe's Mössbauer splittings were mostly 1.6 to 3 times too large."}, "notes": ["The gradients are for atoms at rest. Vzz is the tensor's principal value of largest size. A coupling is the size of eQVzz/h, for the isotope's tabulated quadrupole moment Q (Stone, IAEA, INDC(NDS)-0833, 2021). A site's number counts its element's sites in the structure's order.", "The gradients are those of the magnetic state, whose order, uneven filling of the orbitals or slight distortion can give a site a gradient or an asymmetry that the structure's symmetry forbids. Where it makes a site's atoms differ, the largest is given. An NQR line leaves out the hyperfine field of that order, which would split it.", "The remaining notes are on the crystal's structure and ground state.", "r²SCAN puts the magnetic metals Cr, Fe and Co too low in energy beside many of their compounds, so one that has been made can seem unstable, most of all where that element is among its competing phases.", "r²SCAN can give a metal moments that are too large, or that the real one lacks, and can choose the wrong order."], "caution": "Some of these results are doubtful; see the notes after them.", "structure": {"cell": {"a": 3.801, "c": 14.543}, "sites": [["Cr", "2a", 0, 0, 0], ["Rh", "2b", 0, 0, 0.5], ["Rh", "8g", 0, 0.5, 0.126], ["Cu", "4e", 0, 0, 0.2503]], "relaxed_in": "r²SCAN", "starting_structure": "a calculated one from the Alexandria database"}, "values": {"sites": {"Cr": {"Vzz_1e21_V_per_m2": -1.69, "asymmetry": 0.0, "isotope": "53Cr", "quadrupole_coupling_size_MHz": 6.14, "highest_NQR_line_MHz": 3.07}, "Rh1": {"Vzz_1e21_V_per_m2": -3.85, "asymmetry": 0.0}, "Rh2": {"Vzz_1e21_V_per_m2": 1.88, "asymmetry": 0.54}, "Cu": {"Vzz_1e21_V_per_m2": 0.12, "asymmetry": 0.0, "Vzz_axis": "along c", "isotope": "63Cu", "quadrupole_coupling_size_MHz": 0.645, "highest_NQR_line_MHz": 0.322}}}, "ground_state": {"method": "r²SCAN", "program": "dft", "energy_above_hull_meV_per_atom": 38, "magnetic_order": "ferromagnetic"}, "notes_on_the_results": {"notes": ["At Cu, a coarser mesh of k-points changes the gradient by 17%.", "By Löwdin's projections, Cu's d orbitals hold 9.69 electrons, and dxy + dx²−y² − (dxz + dyz)/2 − dz² is +0.03, with z along the axis of Vzz. These counts move charge from anions to cations, so they compare only between sites with like neighbours, and to about 0.03 electron. A positive imbalance makes Vzz more positive, but uneven p orbitals, which aren't counted, often outweigh it.", "At Cr, Rh1 and Rh2, a coarser mesh of k-points may change the gradient by up to a quarter, or by 0.04 × 10²¹ V/m² where it is small."]}, "run_times": {"this_property": ["r²SCAN single point with electric field gradients, 2 runs (8 atoms, spin-polarised): 57 s (1,728 k-points) and 89 s (3,888 k-points) on 16 vCPUs (AMD EPYC).", "r²SCAN single point (8 atoms, 972 k-points, spin-polarised): 90 s on 4 vCPUs (AMD EPYC).", "Together these used 45 vCPU-minutes."]}}